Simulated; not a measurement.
{"formula": "BaRh12P6", "space_group": "R-3m", "property": "Bader charges", "method": {"name": "r²SCAN, with Bader's analysis of the density", "program": "our DFT code", "known_error": "In our tests on over 100 crystals, our DFT code's and VASP's mean charges of an element differed by 0.01 e in the median, and by about 0.3 e at most, in perchlorates, where our DFT code's match a calculation with all the electrons."}, "notes": ["A Bader charge is not an oxidation state: in a salt it's usually smaller, and in an alloy it also counts how the atoms share the space.", "Our own script averages the atoms' charges, and gives any maximum of the density on a bond between two like atoms of a non-metal or metalloid to those atoms.", "Electrons between the atoms, as in an electride, count as an atom's unless the density has a maximum there."], "structure": {"cell": {"a": 11.066, "c": 8.3}, "sites": [["Ba", "3a", 0, 0, 0], ["Rh", "18g", 0.368, 0, 0.5], ["Rh", "18h", 0.0943, 0.9057, 0.3712], ["P", "18h", 0.1372, 0.8628, 0.6291]], "relaxed_in": "r²SCAN", "starting_structure": "a calculated one from the Alexandria database"}, "values": {"mean_charges_e": {"Ba": 1.4, "Rh": -0.11, "P": -0.01}, "mean_basin_volumes_Å3": {"Ba": 26.1, "Rh": 15.9, "P": 12.8}}, "ground_state": {"method": "r²SCAN", "program": "our DFT code", "energy_above_hull_meV_per_atom": 77, "magnetic_order": "none"}, "run_times": {"this_property": ["Our DFT code, r²SCAN single point with Bader charges (19 atoms, 7×7×7 k-mesh): 31 s on 16 vCPUs (Intel Xeon)."]}}